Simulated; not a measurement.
{"material": "amorphous SiO₂/largely crystalline HfO₂ with an oxide layer of 75% Ti and 25% In", "family": "dipole layers between amorphous silica and largely crystalline hafnia", "design": {"dopant": "In", "codopant": "Ti", "share": 75}, "added_cations_1e14_per_cm2": {"In": 1.81, "Ti": 5.44}, "method": "Learned potentials made this structure. NEP89 quenched the two films, and PET-MAD relaxed them, and then, with every mass set to 25 u, melted the middle of the stack at 5000 K, held it at 3200 K for 4.5 ps, cooled it to 1400 K in 9 ps and then to 100 K, and relaxed it. r²SCAN at 500 eV (PAW, Γ point, dipole correction) then relaxed it for up to 12 steps, towards 0.12 eV/Å. Atoms tagged 0 stayed where the potentials put them, and those tagged 2 moved as one body. The undoped stacks' and crystalline oxides' values were calculated beforehand in the DFT code, with the same PAW files. A threshold shift is the vacuum step of a blank, which is the same stack with a layer of HfO₂, less this stack's.", "check_against_measurements": "This method missed its check: for six elements, differences between mean shifts were 0.32 V off, where 0.25 was allowed and predicting no change gives 0.44. That supports a large change's direction, and not its size. The other quantities are unchecked. No measured shift was compared for In. Measured with Ti alone, in other stacks: about +0.25 V for 1 nm of its oxide (Maeng et al., Applied Physics Letters 96, 082905, 2010).", "limits": "There is no silicon channel, gate metal or fixed charge, and the layer was put at the interface by hand. The potentials have no explicit long-range electrostatics. PET-MAD's energies favour large dipoles more than r²SCAN's do, so it probably exaggerates differences between layers. The slab's free faces can set its gap. The melt's height is fixed by an assumed volume for each oxide, which the added thickness mostly repeats.", "note": "This is one small glass. Its step scatters from glass to glass by 0.6 to 1.2 V, depending on the layer, so only the mean of many is a prediction. A state's shares are as the DFT code divides it among the atoms, and another division would give other shares.", "zero_of_the_shifts": "The blank only adds HfO₂ to HfO₂, which should shift nothing, yet its vacuum step lies 0.26 ± 0.05 V from that of the stack with no layer, for an unknown cause. So the zero of these shifts is unsure by about that much, and those from the blank were mostly more negative than the measured ones. This layer's mean shift is negative from the blank and positive from the stack with no layer, so the calculation doesn't show which way it moves a threshold.", "threshold_shift_of_all_cells_V": {"mean": -0.133, "standard_error": 0.06, "cells": 127, "mean_from_the_stack_with_no_layer": 0.128}, "r2SCAN": {"vacuum_step_hafnia_less_silica_eV": -1.697, "slab_gap_eV": 3.153, "highest_filled_state_shares": {"O": 0.95, "Si": 0.02, "Hf": 0.01, "Ti": 0.01, "In": 0.01}, "lowest_empty_state_shares": {"O": 0.19, "Si": 0.0, "Hf": 0.03, "Ti": 0.78, "In": 0.0}, "threshold_shift_V": -0.306, "largest_force_left_eV_per_angstrom": 0.065, "dopants": {"In": {"effective_coordination_number": 4.13, "oxygen_bond_angstrom": 2.08, "share_of_its_oxygens_on_Si": 0.38, "share_of_its_oxygens_on_Hf": 0.5}, "Ti": {"effective_coordination_number": 4.83, "oxygen_bond_angstrom": 1.906, "share_of_its_oxygens_on_Si": 0.38, "share_of_its_oxygens_on_Hf": 0.72}}, "Si_O_Si_bridges": 39, "oxygens_on_one_Si": 18, "O_O_bonds": 0}, "structure_from_the_learned_potentials": {"cell_angstrom": [10.5, 10.5, 30.0], "elements": "O O Si O Si Si Si O O O O Si O O O O O O O Si O Si O Si O Si Si O O Si O Si O O O O O Si O O Si O Si Si O O Si O O O O Si Si O O O Si O Si O O O O O O O O Si O Si Si O Hf O O Hf O Hf O O Hf O Hf O O O O O Hf Hf O O Hf O O O O Hf O O Hf O O O O O O O Hf Hf O O O O Hf O Hf O Hf Hf O O Hf Hf Hf O O Hf O O Hf O Hf O O O O Hf O Hf O O O O O O Ti In O O O O O In Ti Ti O Ti O O Ti O O O O Ti O", "tags": "01110001101101101001010101101101101111000100010111111011000110001001110122111111122221211221121121211211112212212122222112221121222221112211212111111111111111111111111", "positions_angstrom": [[1.367, 3.552, 9.4], [10.453, 2.893, 19.051], [6.796, 4.997, 9.944], [6.609, 5.268, 13.084], [2.68, 0.043, 7.605], [1.785, 3.06, 7.904], [7.221, 2.867, 6.289], [1.493, 6.187, 13.618], [6.889, 9.914, 11.947], [1.906, 1.447, 7.837], [5.596, 1.251, 10.573], [2.758, 5.157, 13.644], [5.672, 4.278, 8.992], [9.293, 5.051, 12.516], [3.905, 5.395, 12.492], [3.459, 10.0, 8.951], [4.375, 2.35, 12.761], [0.466, 3.497, 6.978], [2.461, 7.602, 8.93], [3.259, 2.393, 13.981], [6.526, 1.433, 5.887], [2.994, 10.038, 14.976], [8.234, 2.994, 7.641], [6.953, 0.327, 10.606], [9.153, 5.465, 6.911], [5.365, 6.078, 12.289], [6.8, 7.158, 17.886], [6.089, 9.77, 7.121], [8.217, 1.352, 10.756], [3.239, 9.136, 12.279], [8.081, 5.749, 9.229], [0.403, 8.986, 11.266], [2.83, 1.827, 10.745], [5.876, 3.805, 6.502], [7.918, 3.149, 13.746], [9.727, 10.063, 11.763], [5.874, 6.086, 10.762], [1.281, 2.289, 10.475], [10.291, 7.312, 8.224], [7.688, 7.738, 7.699], [4.943, 3.433, 7.812], [0.733, 6.862, 16.657], [8.811, 6.591, 8.032], [9.366, 3.856, 6.758], [3.839, 0.305, 6.457], [3.753, 8.162, 11.084], [5.399, 0.698, 6.854], [1.717, 9.548, 11.976], [8.616, 6.14, 14.969], [5.469, 7.391, 13.215], [0.238, 2.282, 11.806], [1.088, 4.033, 19.342], [7.874, 4.264, 12.605], [5.242, 8.067, 8.911], [7.393, 3.966, 11.061], [6.582, 1.576, 16.062], [3.756, 8.474, 9.483], [8.5, 3.417, 5.369], [6.584, 8.789, 8.289], [7.454, 0.765, 18.74], [8.368, 7.605, 12.793], [1.533, 9.385, 7.308], [3.312, 3.668, 7.602], [7.314, 9.8, 9.338], [0.13, 7.45, 11.562], [0.505, 9.265, 9.701], [5.182, 1.82, 8.044], [9.768, 1.121, 11.084], [4.311, 10.3, 15.812], [4.241, 1.381, 11.48], [1.046, 8.33, 8.487], [0.248, 1.196, 9.776], [8.453, 9.655, 23.097], [4.955, 0.59, 24.624], [2.256, 3.619, 13.536], [1.885, 7.284, 18.423], [4.449, 4.617, 20.958], [4.475, 5.546, 16.871], [8.659, 4.937, 20.597], [7.509, 8.748, 14.944], [0.096, 1.808, 20.83], [10.2, 5.522, 22.815], [1.448, 4.403, 23.101], [3.203, 0.267, 22.812], [3.201, 5.514, 22.806], [0.052, 8.068, 19.202], [10.203, 0.272, 22.804], [3.364, 5.943, 18.876], [9.46, 7.558, 16.124], [6.703, 6.99, 24.197], [1.451, 0.589, 24.625], [2.44, 3.49, 18.746], [3.526, 6.47, 20.815], [1.448, 3.031, 24.575], [4.834, 3.685, 17.686], [3.922, 2.89, 15.33], [4.948, 3.032, 24.579], [6.728, 6.798, 14.67], [3.2, 2.988, 22.619], [8.374, 7.593, 20.466], [6.81, 1.236, 20.697], [8.45, 5.842, 24.631], [5.25, 9.722, 20.947], [3.734, 1.1, 18.552], [1.813, 9.258, 15.764], [1.621, 0.432, 20.944], [10.201, 8.245, 22.618], [6.702, 8.244, 22.614], [7.954, 0.143, 15.867], [10.202, 6.992, 24.203], [4.952, 5.841, 24.62], [6.465, 3.188, 19.794], [10.203, 2.996, 22.617], [8.621, 2.029, 20.844], [3.203, 6.987, 24.194], [3.202, 8.24, 22.61], [10.203, 1.739, 24.199], [6.704, 0.271, 22.807], [6.703, 1.737, 24.202], [3.428, 10.487, 20.126], [10.007, 0.463, 19.272], [8.453, 0.589, 24.625], [1.452, 9.654, 23.096], [3.202, 1.737, 24.203], [10.08, 6.518, 20.568], [6.057, 5.064, 15.652], [8.451, 8.284, 24.57], [4.27, 3.189, 19.557], [4.951, 8.282, 24.568], [8.454, 3.031, 24.572], [4.951, 4.399, 23.1], [6.703, 5.518, 22.809], [8.452, 4.406, 23.102], [9.269, 1.468, 16.657], [6.186, 5.811, 18.592], [0.532, 5.505, 18.948], [1.454, 8.282, 24.569], [4.953, 9.653, 23.096], [4.75, 1.62, 20.769], [8.92, 9.282, 19.152], [1.454, 5.841, 24.626], [5.396, 7.073, 20.815], [6.697, 2.992, 22.621], [1.18, 3.828, 20.968], [3.123, 7.297, 16.805], [8.688, 0.318, 14.094], [7.468, 4.525, 19.218], [4.603, 1.613, 16.741], [0.01, 7.944, 14.44], [4.145, 10.422, 12.128], [5.841, 7.293, 16.573], [7.991, 9.931, 20.954], [6.77, 8.545, 18.742], [7.356, 3.47, 15.688], [8.946, 1.846, 18.325], [1.932, 7.416, 15.282], [8.958, 9.307, 17.088], [8.12, 9.372, 13.134], [8.15, 3.636, 17.753], [1.539, 6.68, 20.99], [6.577, 8.319, 20.673], [2.537, 0.922, 14.188], [8.336, 6.743, 17.653], [2.998, 8.578, 19.558], [3.228, 8.74, 13.865], [9.963, 6.647, 13.084], [3.334, 5.654, 15.103]]}, "structure_after_r2SCAN": {"cell_angstrom": [10.5, 10.5, 30.0], "elements": "O O Si O Si Si Si O O O O Si O O O O O O O Si O Si O Si O Si Si O O Si O Si O O O O O Si O O Si O Si Si O O Si O O O O Si Si O O O Si O Si O O O O O O O O Si O Si Si O Hf O O Hf O Hf O O Hf O Hf O O O O O Hf Hf O O Hf O O O O Hf O O Hf O O O O O O O Hf Hf O O O O Hf O Hf O Hf Hf O O Hf Hf Hf O O Hf O O Hf O Hf O O O O Hf O Hf O O O O O O Ti In O O O O O In Ti Ti O Ti O O Ti O O O O Ti O", "tags": "01110001101101101001010101101101101111000100010111111011000110001001110122111111122221211221121121211211112212212122222112221121222221112211212111111111111111111111111", "positions_angstrom": [[1.367, 3.552, 9.4], [10.714, 3.37, 19.041], [6.784, 5.031, 9.967], [6.748, 5.555, 13.102], [2.68, 0.043, 7.605], [1.785, 3.06, 7.904], [7.221, 2.867, 6.289], [1.59, 6.382, 13.752], [7.013, 10.098, 11.97], [1.906, 1.447, 7.837], [5.672, 1.316, 10.506], [2.886, 5.38, 13.785], [5.672, 4.278, 8.992], [9.356, 5.242, 12.594], [4.01, 5.646, 12.627], [3.459, 10.0, 8.951], [4.493, 2.544, 12.627], [0.466, 3.497, 6.978], [2.461, 7.602, 8.93], [3.506, 2.625, 13.944], [6.526, 1.433, 5.887], [3.132, 10.321, 14.991], [8.234, 2.994, 7.641], [7.026, 0.397, 10.559], [9.153, 5.465, 6.911], [5.465, 6.299, 12.327], [7.027, 7.627, 17.886], [6.089, 9.77, 7.121], [8.304, 1.42, 10.626], [3.308, 9.288, 12.277], [8.081, 5.749, 9.229], [0.481, 9.082, 11.28], [2.907, 1.89, 10.711], [5.876, 3.805, 6.502], [7.924, 3.391, 13.845], [9.807, 10.172, 11.758], [5.871, 6.142, 10.768], [1.353, 2.319, 10.482], [10.291, 7.312, 8.224], [7.688, 7.738, 7.699], [4.943, 3.433, 7.812], [0.919, 7.282, 16.705], [8.811, 6.591, 8.032], [9.366, 3.856, 6.758], [3.839, 0.305, 6.457], [3.769, 8.256, 11.101], [5.399, 0.698, 6.854], [1.796, 9.715, 11.935], [8.855, 6.497, 15.006], [5.598, 7.662, 13.184], [0.275, 2.386, 11.773], [1.361, 4.501, 19.347], [7.931, 4.457, 12.659], [5.242, 8.067, 8.911], [7.422, 4.075, 11.136], [6.791, 1.851, 16.14], [3.756, 8.474, 9.483], [8.5, 3.417, 5.369], [6.584, 8.789, 8.289], [7.734, 1.3, 18.773], [8.449, 7.829, 12.902], [1.533, 9.385, 7.308], [3.312, 3.668, 7.602], [7.314, 9.8, 9.338], [0.207, 7.578, 11.68], [0.505, 9.265, 9.701], [5.182, 1.82, 8.044], [9.83, 1.21, 11.053], [4.467, 10.569, 15.801], [4.336, 1.486, 11.428], [1.046, 8.33, 8.487], [0.368, 1.179, 9.801], [8.744, 10.158, 23.109], [5.246, 1.093, 24.636], [2.435, 3.833, 13.651], [2.146, 7.767, 18.418], [4.714, 5.103, 20.947], [4.695, 6.0, 16.92], [8.955, 5.414, 20.595], [7.764, 9.118, 14.986], [0.362, 2.278, 20.837], [10.491, 6.026, 22.827], [1.739, 4.906, 23.113], [3.494, 0.77, 22.824], [3.492, 6.017, 22.818], [0.328, 8.55, 19.224], [10.494, 0.775, 22.816], [3.639, 6.44, 18.873], [9.665, 7.99, 16.131], [6.994, 7.493, 24.209], [1.742, 1.092, 24.637], [2.721, 3.988, 18.734], [3.804, 6.961, 20.817], [1.739, 3.534, 24.587], [5.101, 4.095, 17.637], [4.365, 3.095, 15.192], [5.239, 3.535, 24.591], [6.954, 7.191, 14.615], [3.491, 3.491, 22.631], [8.645, 8.063, 20.476], [7.101, 1.733, 20.717], [8.741, 6.345, 24.643], [5.526, 10.209, 20.971], [3.915, 1.516, 18.565], [1.933, 9.606, 15.802], [1.876, 0.876, 20.982], [10.492, 8.748, 22.63], [6.993, 8.747, 22.626], [8.266, 0.572, 15.805], [10.493, 7.496, 24.215], [5.243, 6.344, 24.632], [6.749, 3.703, 19.83], [10.494, 3.499, 22.629], [8.903, 2.487, 20.943], [3.494, 7.49, 24.206], [3.493, 8.743, 22.622], [10.494, 2.242, 24.211], [6.995, 0.774, 22.819], [6.994, 2.24, 24.214], [3.696, 10.945, 20.171], [10.262, 0.949, 19.274], [8.744, 1.092, 24.637], [1.743, 10.157, 23.108], [3.493, 2.24, 24.215], [10.364, 7.0, 20.592], [6.243, 5.523, 15.653], [8.742, 8.787, 24.582], [4.554, 3.678, 19.55], [5.242, 8.785, 24.58], [8.745, 3.534, 24.585], [5.242, 4.902, 23.112], [6.994, 6.022, 22.821], [8.743, 4.909, 23.114], [9.523, 1.923, 16.602], [6.422, 6.276, 18.6], [0.819, 5.985, 18.977], [1.745, 8.786, 24.581], [5.244, 10.156, 23.108], [5.017, 2.103, 20.736], [9.2, 9.757, 19.153], [1.745, 6.344, 24.638], [5.678, 7.552, 20.875], [6.988, 3.495, 22.634], [1.46, 4.271, 20.965], [3.338, 7.723, 16.768], [8.897, 0.652, 13.984], [7.746, 5.024, 19.22], [4.786, 1.878, 16.753], [0.195, 8.276, 14.426], [4.249, 10.548, 12.125], [6.085, 7.743, 16.565], [8.253, 10.403, 20.946], [7.02, 9.016, 18.749], [7.347, 3.822, 15.774], [9.224, 2.327, 18.274], [2.083, 7.737, 15.292], [9.227, 9.767, 17.083], [8.303, 9.645, 13.131], [8.359, 4.073, 17.751], [1.821, 7.139, 21.02], [6.861, 8.798, 20.683], [2.722, 1.195, 14.18], [8.571, 7.208, 17.687], [3.264, 9.041, 19.571], [3.286, 8.973, 13.891], [10.062, 6.802, 13.234], [3.449, 5.89, 15.235]]}, "run_times": ["melt and quench of 2 cells with the learned potential PET-MAD, 64 runs (167 atoms): 2,274 to 6,223 s each on 4 vCPUs (AMD EPYC, Intel Xeon).", "r²SCAN relaxation, 128 runs (167 atoms): 106 to 886 s each on 16 vCPUs (AMD EPYC, Intel Xeon).", "HSE06 single point, 4 runs (167 atoms): 436 to 831 s each on 16 vCPUs (AMD EPYC, Intel Xeon)."]}